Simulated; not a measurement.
{"material": "SnSe on In₂Se₃-oct", "family": "stacked monolayers of unlike semiconductors", "design": {"first": "In2Se3-oct", "second": "SnSe"}, "what": "The band offsets of one monolayer on another. The barrier for an electron is the second sheet's conduction edge less the first's, and for a hole the first's valence edge less the second's. Where a sheet's two faces are of different elements, the one named last faces the other sheet. A polar sheet's free structure may be given either way up. No sheet's stability was tested. Structures are Cartesian, in Å.", "method": "Each free sheet is relaxed in r²SCAN+rVV10 within its structure type, after a rough relaxation in PBEsol. Its band edges against the vacuum are HSE06's, with r²SCAN's shift by spin–orbit coupling. A slightly strained common cell, relaxed in r²SCAN+rVV10, adds the dipole that joining makes. It stands for a twisted or incommensurate stack, on which the spacing and binding depend. The sheets' mixing of states and screening of each other are left out, as are excitons, and an alloy is one ordered cell. All is in VASP, without spin polarisation.", "check_against_measurements": {"summary": "No barrier for electrons was scored against a measurement in this family. Five between dichalcogenides of Mo, W or Pt were missed by 0.07 eV on average (Baranowski 2017, Li 2021, Catanzaro 2023, Zhao 2024, Zhang 2025). The one that was found for another sheet, from MoS₂ into BN, is converted from two measurements for holes that disagree (Xing 2020, Huberich 2026), and the calculation is 1.3 eV under their mean. The barrier for holes failed its check, mostly through doubtful measurements that it missed by up to 2.8 eV, as from WSe₂ into SnS₂ (Zribi 2019). It was 0.4 to 0.5 eV too small into BN from three dichalcogenides (Ulstrup 2019, Sushko 2020, Magorrian 2022), and 0.4 too large from MoSe₂ into PbI₂ (Xiao 2020). From WS₂ into GaS it is 0.97 eV, against 0.58 for stoichiometric GaS and 0.92 for a sulphur-poor film (Lu 2021). The least change below is a guess from those misses. No binding energy was checked.", "properties": {"barrier for electrons": {"bar": "unchecked", "least_change_taken_as_resolved": "0.6 eV"}}, "failed": {"barrier for holes": "an error in a change of 1.12 eV, against a bar of 0.35 and 1.07 for predicting no change, mostly through three doubtful measurements among nine"}}, "caution": "Some of these results are doubtful; see the notes after them.", "first": {"name": "In2Se3-oct", "formula": "In2Se3", "structure_type": "the polar α form, whose octahedral In is nearer the other sheet for oct, and whose tetrahedral In for tet", "edges_against_the_facing_vacuum_eV": {"r2SCAN": {"valence": -6.705, "conduction": -5.499}, "HSE06": {"valence": -6.989, "conduction": -5.432}, "HSE06_with_spin_orbit_shift": {"valence": -6.934, "conduction": -5.43}}, "edges_in_this_cell's_zone": ["Γ", "Γ"], "gap_eV": 1.504, "least_direct_gap_eV": 1.504, "vacuum_rise_from_far_to_facing_side_eV": 1.433, "before_relaxing": {"symbols": ["Se", "In", "Se", "In", "Se"], "cell": [[4.0348, 0.0, 0.0], [-2.0174, 3.494239, 0.0], [0.0, 0.0, 20.217328]], "positions": [[0.0, 0.0, 7.0], [0.0, 2.329493, 8.199109], [0.0, 2.329493, 10.819109], [2.0174, 1.164746, 12.018218], [0.0, 0.0, 13.217328]]}, "relaxed": {"symbols": ["Se", "In", "Se", "In", "Se"], "cell": [[4.032916, 0.0, 0.0], [-2.016458, 3.492607, 0.0], [0.0, 0.0, 20.744168]], "positions": [[0.0, 0.0, 7.0], [-0.0, 2.328405, 8.237844], [-0.0, 2.328405, 10.748834], [2.016458, 1.164202, 12.42927], [0.0, 0.0, 13.744168]]}}, "second": {"name": "SnSe", "formula": "SnSe", "structure_type": "puckered, like black phosphorus", "edges_against_the_facing_vacuum_eV": {"r2SCAN": {"valence": -4.606, "conduction": -3.235}, "HSE06": {"valence": -4.74, "conduction": -3.15}, "HSE06_with_spin_orbit_shift": {"valence": -4.735, "conduction": -3.224}}, "edges_in_this_cell's_zone": ["0.56 Å⁻¹ from Γ", "0.63 Å⁻¹ from Γ"], "gap_eV": 1.51, "least_direct_gap_eV": 1.711, "vacuum_rise_from_far_to_facing_side_eV": -0.0, "before_relaxing": {"symbols": ["Sn", "Se", "Sn", "Se"], "cell": [[4.2735, 0.0, 0.0], [0.0, 4.7138, 0.0], [0.0, 0.0, 16.7454]], "positions": [[0.0, 0.188552, 9.7454], [2.13675, 2.168348, 9.7454], [2.13675, 2.545452, 7.0], [0.0, -0.188552, 7.0]]}, "relaxed": {"symbols": ["Sn", "Se", "Sn", "Se"], "cell": [[4.174051, 0.0, 0.0], [0.0, 4.486078, 0.0], [0.0, 0.0, 16.911539]], "positions": [[0.0, 0.180593, 9.911539], [2.087026, 2.062446, 9.670984], [2.087026, 2.423632, 7.0], [0.0, 4.305485, 7.240555]]}}, "alignment": "type III, with the conduction edge of In₂Se₃-oct 0.03 eV below the valence edge of SnSe", "barriers_from_first_into_second_eV": {"electron": 1.545, "hole": -1.539}, "stack": {"principal_strains": [[0.0129, 0.0041], [-0.004, -0.0124]], "spacing_A": 3.267, "rigid_binding_meV_per_A2": 19.47, "rise_of_second_sheet_by_the_dipole_eV": -0.66, "before_relaxing": {"symbols": ["Se", "In", "Se", "In", "Se", "Se", "In", "Se", "In", "Se", "Se", "In", "Se", "In", "Se", "Se", "In", "Se", "In", "Se", "Se", "In", "Se", "In", "Se", "Se", "In", "Se", "In", "Se", "Se", "In", "Se", "In", "Se", "Se", "In", "Se", "In", "Se", "Se", "In", "Se", "In", "Se", "Se", "In", "Se", "In", "Se", "Se", "In", "Se", "In", "Se", "Se", "In", "Se", "In", "Se", "Se", "In", "Se", "In", "Se", "Se", "In", "Se", "In", "Se", "Se", "In", "Se", "In", "Se", "Se", "In", "Se", "In", "Se", "Se", "In", "Se", "In", "Se", "Se", "In", "Se", "In", "Se", "Sn", "Se", "Sn", "Se", "Sn", "Se", "Sn", "Se", "Sn", "Se", "Sn", "Se", "Sn", "Se", "Sn", "Se", "Sn", "Se", "Sn", "Se", "Sn", "Se", "Sn", "Se", "Sn", "Se", "Sn", "Se", "Sn", "Se", "Sn", "Se", "Sn", "Se", "Sn", "Se", "Sn", "Se", "Sn", "Se", "Sn", "Se", "Sn", "Se", "Sn", "Se", "Sn", "Se", "Sn", "Se", "Sn", "Se", "Sn", "Se", "Sn", "Se"], "cell": [[14.030675, 0.0, 0.0], [3.558337, 18.377864, 0.0], [0.0, 0.0, 27.471707]], "positions": [[14.075714, 16.335879, 7.0], [12.900861, 14.293894, 8.237844], [12.900861, 14.293894, 10.748834], [11.737268, 16.33588, 12.42927], [14.075714, 16.335879, 13.744168], [14.064454, 12.25191, 7.0], [12.889601, 10.209924, 8.237844], [12.889601, 10.209924, 10.748834], [11.726008, 12.25191, 12.42927], [14.064454, 12.25191, 13.744168], [14.053194, 8.16794, 7.0], [12.878341, 6.125954, 8.237844], [12.878341, 6.125954, 10.748834], [11.714749, 8.16794, 12.42927], [14.053194, 8.16794, 13.744168], [14.041935, 4.08397, 7.0], [12.867082, 2.041985, 8.237844], [12.867082, 2.041985, 10.748834], [11.703489, 4.08397, 12.42927], [14.041935, 4.08397, 13.744168], [10.562415, 14.293895, 7.0], [9.387562, 12.251909, 8.237844], [9.387562, 12.251909, 10.748834], [8.22397, 14.293895, 12.42927], [10.562415, 14.293895, 13.744168], [10.551156, 10.209925, 7.0], [9.376303, 8.167939, 8.237844], [9.376303, 8.167939, 10.748834], [8.21271, 10.209925, 12.42927], [10.551156, 10.209925, 13.744168], [10.539896, 6.125955, 7.0], [9.365043, 4.08397, 8.237844], [9.365043, 4.08397, 10.748834], [8.20145, 6.125955, 12.42927], [10.539896, 6.125955, 13.744168], [10.528636, 2.041985, 7.0], [9.353783, -0.0, 8.237844], [9.353783, -0.0, 10.748834], [8.19019, 2.041985, 12.42927], [10.528636, 2.041985, 13.744168], [7.060376, 16.335879, 7.0], [5.885523, 14.293894, 8.237844], [5.885523, 14.293894, 10.748834], [4.721931, 16.33588, 12.42927], [7.060376, 16.335879, 13.744168], [7.049117, 12.25191, 7.0], [5.874264, 10.209924, 8.237844], [5.874264, 10.209924, 10.748834], [4.710671, 12.25191, 12.42927], [7.049117, 12.25191, 13.744168], [7.037857, 8.16794, 7.0], [5.863004, 6.125954, 8.237844], [5.863004, 6.125954, 10.748834], [4.699411, 8.16794, 12.42927], [7.037857, 8.16794, 13.744168], [7.026597, 4.08397, 7.0], [5.851744, 2.041985, 8.237844], [5.851744, 2.041985, 10.748834], [4.688152, 4.08397, 12.42927], [7.026597, 4.08397, 13.744168], [7.015338, -0.0, 7.0], [9.398822, 16.335879, 8.237844], [9.398822, 16.335879, 10.748834], [4.676892, 0.0, 12.42927], [7.015338, -0.0, 13.744168], [3.547078, 14.293895, 7.0], [2.372225, 12.251909, 8.237844], [2.372225, 12.251909, 10.748834], [15.239307, 14.293895, 12.42927], [3.547078, 14.293895, 13.744168], [3.535818, 10.209925, 7.0], [2.360965, 8.167939, 8.237844], [2.360965, 8.167939, 10.748834], [15.228047, 10.209925, 12.42927], [3.535818, 10.209925, 13.744168], [3.524558, 6.125955, 7.0], [2.349705, 4.08397, 8.237844], [2.349705, 4.08397, 10.748834], [1.186113, 6.125955, 12.42927], [3.524558, 6.125955, 13.744168], [3.513299, 2.041985, 7.0], [2.338446, -0.0, 8.237844], [2.338446, -0.0, 10.748834], [1.174853, 2.041985, 12.42927], [3.513299, 2.041985, 13.744168], [0.0, 0.0, 7.0], [16.41416, 16.335879, 8.237844], [16.41416, 16.335879, 10.748834], [11.692229, 0.0, 12.42927], [0.0, 0.0, 13.744168], [5.281829, 14.662595, 17.560168], [7.691015, 13.244201, 17.800723], [8.034235, 13.34989, 20.471707], [9.20154, 15.869611, 20.231152], [9.54476, 15.9753, 17.560168], [11.953946, 14.556905, 17.800723], [12.297166, 14.662595, 20.471707], [13.464471, 17.182315, 20.231152], [13.807691, 17.288004, 17.560168], [16.216878, 15.86961, 17.800723], [16.560098, 15.975299, 20.471707], [17.727403, 18.49502, 20.231152], [2.260779, 9.411777, 17.560168], [4.669965, 7.993382, 17.800723], [5.013185, 8.099072, 20.471707], [6.18049, 10.618792, 20.231152], [6.52371, 10.724481, 17.560168], [8.932896, 9.306087, 17.800723], [9.276116, 9.411776, 20.471707], [10.443421, 11.931497, 20.231152], [10.786641, 12.037186, 17.560168], [13.195828, 10.618792, 17.800723], [13.539048, 10.724481, 20.471707], [14.706353, 13.244201, 20.231152], [15.049572, 13.349891, 17.560168], [3.428084, 11.931496, 17.800723], [3.771304, 12.037186, 20.471707], [4.938609, 14.556906, 20.231152], [3.50266, 5.473663, 17.560168], [5.911846, 4.055269, 17.800723], [6.255066, 4.160958, 20.471707], [7.422371, 6.680678, 20.231152], [7.765591, 6.786368, 17.560168], [10.174778, 5.367973, 17.800723], [10.517998, 5.473663, 20.471707], [11.685303, 7.993383, 20.231152], [12.028522, 8.099072, 17.560168], [14.437709, 6.680678, 17.800723], [14.780929, 6.786367, 20.471707], [15.948234, 9.306088, 20.231152], [0.48161, 0.222845, 17.560168], [6.449134, 17.182315, 17.800723], [6.792354, 17.288004, 20.471707], [4.401321, 1.42986, 20.231152], [4.744541, 1.535549, 17.560168], [10.712065, 18.495019, 17.800723], [7.496948, 0.222844, 20.471707], [8.664253, 2.742565, 20.231152], [9.007472, 2.848254, 17.560168], [11.416659, 1.429859, 17.800723], [11.759879, 1.535549, 20.471707], [12.927184, 4.055269, 20.231152], [13.270404, 4.160958, 17.560168], [1.648915, 2.742564, 17.800723], [1.992135, 2.848253, 20.471707], [3.15944, 5.367974, 20.231152]]}, "relaxed": {"symbols": ["Se", "In", "Se", "In", "Se", "Se", "In", "Se", "In", "Se", "Se", "In", "Se", "In", "Se", "Se", "In", "Se", "In", "Se", "Se", "In", "Se", "In", "Se", "Se", "In", "Se", "In", "Se", "Se", "In", "Se", "In", "Se", "Se", "In", "Se", "In", "Se", "Se", "In", "Se", "In", "Se", "Se", "In", "Se", "In", "Se", "Se", "In", "Se", "In", "Se", "Se", "In", "Se", "In", "Se", "Se", "In", "Se", "In", "Se", "Se", "In", "Se", "In", "Se", "Se", "In", "Se", "In", "Se", "Se", "In", "Se", "In", "Se", "Se", "In", "Se", "In", "Se", "Se", "In", "Se", "In", "Se", "Sn", "Se", "Sn", "Se", "Sn", "Se", "Sn", "Se", "Sn", "Se", "Sn", "Se", "Sn", "Se", "Sn", "Se", "Sn", "Se", "Sn", "Se", "Sn", "Se", "Sn", "Se", "Sn", "Se", "Sn", "Se", "Sn", "Se", "Sn", "Se", "Sn", "Se", "Sn", "Se", "Sn", "Se", "Sn", "Se", "Sn", "Se", "Sn", "Se", "Sn", "Se", "Sn", "Se", "Sn", "Se", "Sn", "Se", "Sn", "Se", "Sn", "Se"], "cell": [[14.030675, 0.0, 0.0], [3.558337, 18.377864, 0.0], [0.0, 0.0, 26.963957]], "positions": [[14.073267, 16.335524, 7.007555], [12.90081, 14.298328, 8.221558], [12.891838, 14.293701, 10.744575], [11.724406, 16.327369, 12.408801], [14.081424, 16.320891, 13.710175], [14.06293, 12.255586, 7.010105], [12.89727, 10.210344, 8.215537], [12.889663, 10.210757, 10.737013], [11.719532, 12.241057, 12.398244], [14.061269, 12.243713, 13.717067], [14.047827, 8.165905, 7.0], [12.885742, 6.130522, 8.22037], [12.87649, 6.129225, 10.742312], [11.71346, 8.172125, 12.398394], [14.051366, 8.17651, 13.734219], [14.039374, 4.089303, 7.003184], [12.871403, 2.052688, 8.21612], [12.862551, 2.04796, 10.73994], [11.698059, 4.092819, 12.402218], [14.056728, 4.094445, 13.706944], [10.556097, 14.293314, 7.006877], [9.396112, 12.25071, 8.222609], [9.383122, 12.250354, 10.746953], [8.222116, 14.293413, 12.41464], [10.562291, 14.284521, 13.730119], [10.549677, 10.209481, 7.004547], [9.380221, 8.170529, 8.215321], [9.371396, 8.172686, 10.738786], [8.217822, 10.208575, 12.409619], [10.563147, 10.207031, 13.73101], [10.539535, 6.126667, 7.006658], [9.368452, 4.087323, 8.214467], [9.363311, 4.087866, 10.735896], [8.20108, 6.133132, 12.403283], [10.544998, 6.137096, 13.71853], [10.524787, 2.042311, 7.004218], [9.361836, 0.002109, 8.217097], [12.901094, 18.376137, 10.741398], [8.184891, 2.05108, 12.400351], [10.528712, 2.046491, 13.714983], [7.05902, 16.332512, 7.007151], [5.884414, 14.297302, 8.221518], [5.881991, 14.286305, 10.745023], [4.71586, 16.315909, 12.406217], [7.057004, 16.329726, 13.726634], [7.048947, 12.255407, 7.01211], [5.882288, 10.211559, 8.219276], [5.873388, 10.214325, 10.741846], [4.706089, 12.254804, 12.414114], [7.050358, 12.251364, 13.723616], [7.034899, 8.16817, 7.002687], [5.873507, 6.131013, 8.222294], [5.862969, 6.131738, 10.744756], [4.706513, 8.188531, 12.399846], [7.044984, 8.182757, 13.729228], [7.022503, 4.085535, 7.002879], [5.854846, 2.049768, 8.215771], [5.852198, 2.040935, 10.737372], [4.696879, 4.083109, 12.391086], [7.035512, 4.094128, 13.722495], [7.013719, 0.002685, 7.008835], [9.405722, 16.340567, 8.219698], [9.393015, 16.333348, 10.742809], [8.223718, 18.374675, 12.399793], [7.008475, 0.001744, 13.709753], [3.542287, 14.293446, 7.004942], [2.380179, 12.250693, 8.218901], [2.37554, 12.241888, 10.741432], [15.238101, 14.274044, 12.388085], [3.531128, 14.286371, 13.732299], [3.536438, 10.209154, 7.004149], [2.362883, 8.171637, 8.213977], [2.358297, 8.170489, 10.739107], [15.22467, 10.202224, 12.40831], [3.541619, 10.213306, 13.730965], [3.528182, 6.132131, 7.006123], [2.357381, 4.089897, 8.213634], [2.349819, 4.093655, 10.736181], [15.213647, 6.147347, 12.402615], [3.541333, 6.143344, 13.706033], [3.512272, 2.04278, 7.001865], [2.347604, 0.002585, 8.215123], [5.894755, 18.36929, 10.73892], [1.175623, 2.043874, 12.376282], [3.507128, 2.053142, 13.710682], [14.030346, 0.008355, 7.006676], [16.423144, 16.343322, 8.217791], [16.412329, 16.337309, 10.740484], [15.234075, 18.374772, 12.385855], [14.027789, 0.001229, 13.698589], [5.295325, 14.648534, 16.967774], [7.720442, 13.253809, 17.227704], [8.026454, 13.334143, 19.908429], [9.212701, 15.877706, 19.644329], [9.54603, 15.969703, 16.948177], [11.989962, 14.585734, 17.209955], [12.283799, 14.65095, 19.903046], [13.48623, 17.188766, 19.735198], [13.775223, 17.28707, 17.021067], [16.235927, 15.921233, 17.181127], [16.538101, 15.963611, 19.882826], [0.147778, 0.127977, 19.79741], [2.248865, 9.393762, 16.951885], [4.682505, 7.988379, 17.176811], [4.993144, 8.079646, 19.871635], [6.189533, 10.626953, 19.65759], [6.502367, 10.70571, 16.954785], [8.939512, 9.30784, 17.189391], [9.267702, 9.393192, 19.877868], [10.453712, 11.936232, 19.659729], [10.769036, 12.038388, 16.958562], [13.207859, 10.636797, 17.187932], [13.52796, 10.705943, 19.880889], [14.713956, 13.248708, 19.689172], [15.044848, 13.352162, 16.989691], [3.445198, 11.950909, 17.192002], [3.758047, 12.017206, 19.882565], [4.940326, 14.564829, 19.659825], [3.457761, 5.43726, 17.03814], [5.910093, 4.058141, 17.232364], [6.245663, 4.143366, 19.912334], [7.424385, 6.689894, 19.673356], [7.753443, 6.754489, 16.975967], [10.197487, 5.358779, 17.255533], [10.516206, 5.45446, 19.934028], [11.692381, 7.998497, 19.636722], [12.025922, 8.089405, 16.934657], [14.462643, 6.67511, 17.19731], [14.758664, 6.768876, 19.893051], [1.926331, 9.313742, 19.657955], [0.442581, 0.204107, 17.085736], [6.458405, 17.213896, 17.234216], [6.783804, 17.272876, 19.912898], [4.400871, 1.442897, 19.705899], [4.747725, 1.499989, 17.010413], [7.191205, 0.124496, 17.293611], [7.49734, 0.212179, 19.963957], [8.673262, 2.751456, 19.662161], [9.000911, 2.830052, 16.96193], [11.461898, 1.445452, 17.23194], [11.741013, 1.523143, 19.924433], [12.946541, 4.065124, 19.737735], [13.225359, 4.137206, 17.017728], [1.658233, 2.762191, 17.184012], [1.968375, 2.832147, 19.884475], [3.164348, 5.381561, 19.754727]]}}, "notes_on_the_results": {"warnings": ["Whatever its alignment is said to be, the junction has next to no gap, by HSE06's or r²SCAN's edges or at the k-points of the strained stack. Electrons can then cross between the sheets, which the stack's coarse k-mesh counts badly, so the dipole, the barriers and the type of alignment are unreliable."]}, "run_times": ["r²SCAN+rVV10 relaxation of a free sheet in VASP, on 8×8 k-points, 2 runs (4 to 5 atoms): 721 to 1,652 s each on 16 vCPUs (AMD EPYC).", "r²SCAN and HSE06 bands of a free sheet in VASP, on 12×12 k-points (5 atoms): 525 s on 16 vCPUs (Intel Xeon).", "r²SCAN bands of a free sheet with spin–orbit coupling in VASP, on 24×24 k-points (5 atoms): 746 s on 16 vCPUs (AMD EPYC).", "r²SCAN and HSE06 bands of a free sheet in VASP, on 12×10 k-points (4 atoms): 305 s on 16 vCPUs (AMD EPYC).", "r²SCAN bands of a free sheet with spin–orbit coupling in VASP, on 36×30 k-points (4 atoms): 1,364 s on 16 vCPUs (AMD EPYC).", "r²SCAN+rVV10 search for the stack's spacing in VASP, on 2×2 k-points (146 atoms): 27,634 s on 60 vCPUs (Intel Xeon).", "r²SCAN+rVV10 relaxation of the stack in VASP, on 2×2 k-points, 4 runs (146 atoms): 5,287 to 9,817 s each on 60 vCPUs (AMD EPYC, Intel Xeon).", "r²SCAN+rVV10 energy and dipole of the stack in VASP, on 2×2 k-points (146 atoms): 4,403 s on 60 vCPUs (Intel Xeon).", "r²SCAN+rVV10 energy and dipole of the stack's lower sheet in VASP, on 2×2 k-points (90 atoms): 1,579 s on 60 vCPUs (Intel Xeon).", "r²SCAN+rVV10 energy and dipole of the stack's upper sheet in VASP, on 2×2 k-points (56 atoms): 1,764 s on 60 vCPUs (AMD EPYC)."]}